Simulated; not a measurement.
{"formula": "SrCaLa", "space_group": "P4/nmm", "property": "orbital make-up of the electronic states", "method": {"name": "r²SCAN, with Löwdin's projections of the states", "program": "our DFT code", "known_error": "In our tests on 61 crystals, our DFT code and VASP agreed within 0.05 eV on a centre and 1 point on a share nine times in ten, but another choice of orbitals often changes a share by 10 to 60% of itself, and typically moves a centre by 0.1 eV, or by 0.3 for an early metal's d and 0.7 for a metal's p."}, "notes": ["Our DFT code projects the states on free atoms' orbitals, made orthogonal by Löwdin's method, and our own script averages over energy, so counts and shares are approximate.", "A shell's centre is the mean energy of the middle 80% of its filled states, over all its element's atoms, and its marks are the means around their 10% and 90% points. Its count includes its share of the bonds, so a formally empty shell has one too.", "Energies are from the Fermi level, and states are counted down to −12 eV, or −17 for La 5d. A shell may have gaps between its marks, so its centre is a mean and needn't be a level. Weight in a distant band can pull a mark far out, and the centre too.", "Densities of states are of both spins, and are converged to about 5%, except beside narrow peaks and in dips. Those at the Fermi level are averaged over about 0.1 eV, so beside a steep edge they take in its tail.", "The rest of the states lies in shells that aren't named, such as most elements' outer s, or in no orbital, as between the atoms. Most metals' empty p shells aren't projected on, so their neighbours' counts and shares take in part of that weight.", "The empty d shells of Sr and Ca are projected on for the shares, and not for the counts.", "The d shells of Sr, Ca and La are wide enough to take in part of the neighbours' states, so their weight in the filled states and at the Fermi level can be too high.", "The f shell of La is empty in the free atom, so its count is mixed in from other states, and its weight in the filled states and at the Fermi level depends much on the projection.", "The remaining notes are on the crystal's structure and ground state.", "r²SCAN can give a metal moments that are too large, or that the real one lacks, and can choose the wrong order."], "caution": "The crystal's structure or ground state is in some doubt; see the notes after the results.", "values": {"filled_shells": {"La 5d": {"electrons_per_atom": 2.4, "centre_eV": -0.82, "lower_mark_eV": -1.5, "upper_mark_eV": -0.2}, "La 4f": {"electrons_per_atom": 0.1, "centre_eV": -0.61, "lower_mark_eV": -1.3, "upper_mark_eV": -0.1}}, "states_at_the_fermi_level_per_eV_per_atom": 1.12, "mean_states_per_eV_per_atom_in_ranges_from_the_fermi_level": {"−1.5 to 0 eV": 1.1, "−0.3 to 0 eV": 1.01, "0 to 0.3 eV": 1.13, "0 to 1.5 eV": 1.71}, "shares_at_the_fermi_level_percent": {"La 5d": 33, "Sr 4d": 29, "Ca 3d": 17, "La 4f": 3, "the rest": 17}, "states_at_the_fermi_level_per_eV_per_atom_of_its_element": {"Sr 4d": 0.98, "Ca 3d": 0.57, "La 5d": 1.12, "La 4f": 0.1}}, "structure": {"origin_choice": 2, "cell": {"a": 3.977, "c": 17.357}, "sites": [["Sr", "2c", 0.25, 0.25, 0.0956], ["Ca", "2c", 0.25, 0.25, 0.7271], ["La", "2c", 0.25, 0.25, 0.4301]], "relaxed_in": "r²SCAN", "starting_structure": "a calculated one from the Alexandria database"}, "ground_state": {"method": "r²SCAN", "program": "our DFT code", "energy_above_hull_meV_per_atom": 34, "magnetic_order": "antiferromagnetic"}, "notes_on_the_results": {"notes": ["Within 1.5 eV of the Fermi level the density of states, per eV and atom and averaged over about 0.1 eV, is highest (2.64) at the upper end of that range. Within 1.5 eV of the Fermi level it is lowest (0.84) at the lower end of that range.", "The remaining notes are on the crystal's structure and ground state.", "In its magnetic order, a distortion strains the crystal by up to 0.2%, which is averaged out in the structure that is given."]}, "run_times": {"this_property": ["Our DFT code, r²SCAN single point with density of states, 6 runs (12 atoms, 612-point k-mesh for the density of states, spin-polarised): from 4.8 min (135 k-points) to 29 min (294 k-points) on 16 vCPUs (AMD EPYC), summing to 80 min.", "Of these, the runs added for the analysis of the shells (methods run: r²SCAN) used 11 vCPU-hours.", "Of these, the runs added for the analysis of the Fermi level (methods run: r²SCAN) used 10 vCPU-hours.", "A calculation may also rest on runs that weren't added for it."]}}